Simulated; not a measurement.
{"formula": "Ta2Ni3S8", "space_group": "Pbam", "property": "point defect", "of": {"defect": "interstitial S"}, "method": {"name": "r²SCAN supercell at one k-point, searched from several starting structures in PBEsol, corrected for its size, and set against HSE06's band edges", "program": "VASP 6.6.1, with our DFT code for the band edges and the permittivity, and pydefect 0.10.1 for the correction"}, "notes": ["Charges from +2 to −2 were calculated, in a supercell of 78 atoms whose images lie 10.0 Å apart. There, at one mean-value k-point, away from Γ, VASP relaxed 17 defect structures with PBEsol, and then, with r²SCAN, the best at each charge that the defect held. A relaxation stops, often at its first step in the second functional, once it is predicted to gain under 4 meV more in the first or 8 meV in the second, and that gain is counted. One that runs out of steps may have up to 50 meV left. The size correction (after Kumagai and Oba) uses a static permittivity of 12.1 to 17.7 by axis.", "Each charge's spin was chosen at a k-point that splits degenerate levels, and in PBEsol unless another came close there, so a higher one may be the true one. Only its likeliest places were calculated, so a lower one may have been missed. Only the nearest neighbours are listed, so longer bonds may be left out."], "caution": "Some of these results are doubtful; see the notes after them.", "values": {"host_band_gap_eV": 1.09, "stable_charges": [2, 0], "transition_levels": [{"charges": "+2/0", "above_valence_band_eV": 0.46, "below_conduction_band_eV": 0.63}], "formation_energy_with_fermi_level_at_valence_band_top_eV": {"+2": 0.08, "+1": 0.65, "0": 0.99}, "formation_energy_with_fermi_level_in_mid_gap_eV": 0.99, "growth_for_these_energies": {"favours_the_defect": "most", "chemical_potentials_from_elements_at_0_K_eV": {"S": -0.03}, "in_equilibrium_with": ["solid NiS₂ from the Materials Project", "solid TaS₃"]}, "opposite_growth": {"chemical_potentials_from_elements_at_0_K_eV": {"S": -0.8}, "in_equilibrium_with": ["solid Ta₂NiS₅ from the Materials Project", "solid Ni₃S₂ from the Materials Project"], "adds_to_formation_energy_eV": 0.77}, "capture_of_a_carrier": {"charge_before": 1, "captures": "hole", "zero_phonon_line_eV": 0.58, "relaxation_energy_eV": 0.21, "mean_phonon_energy_meV": 21, "huang_rhys_factor": 10.1, "classical_barrier_to_nonradiative_capture_eV": 0.16, "emission_peak_if_radiative_eV": 0.37, "emission_width_at_300_K_eV": 0.25}}, "structure": {"cell": {"a": 10.36, "b": 14.264, "c": 3.327}, "sites": [["Ni", "2a", 0, 0, 0], ["Ni", "4g", 0.1484, 0.2681, 0], ["Ta", "4h", 0.1888, 0.8742, 0.5], ["S", "4g", 0.015, 0.8455, 0], ["S", "4g", 0.2122, -0.0002, 0], ["S", "4h", 0.0788, 0.3604, 0.5], ["S", "4h", 0.2321, 0.7086, 0.5]], "relaxed_in": "r²SCAN", "starting_structure": "a measured one from the Crystallography Open Database"}, "ground_state": {"method": "r²SCAN", "program": "our DFT code", "energy_above_hull_meV_per_atom": 0, "magnetic_order": "none"}, "notes_on_the_results": {"notes": ["Aligned by the mean electrostatic potential, HSE06's valence-band top lies 0.41 eV below r²SCAN's, and its conduction-band bottom 0.04 eV below r²SCAN's, whose gap is 0.72 eV with the supercell's settings. These values leave out spin–orbit coupling, which hardly changes the ground state's gap. Unless it is said below, a deep level stays put while those edges move, so its depth changes by that edge's shift.", "The level (+2/0) takes more than one electron at once (negative U), and there the charge +1 lies 0.12 eV higher.", "At a charge of 0, it has 1 S at 2.00 Å and 1 Ni at 2.17 Å, and one S atom has moved 0.9 Å away from it. At a charge of +2, it has 2 S at 2.00 to 2.20 Å.", "From its element at 0 K, whatever else that would form, it costs 0.03 eV less.", "At a charge of +1 the defect can capture a hole from the valence-band top, which frees 0.58 eV. The atoms then move, by 2.1 amu^½ Å in mass-weighted distance, and give 0.21 eV to phonons, so the emission peaks at 0.37 eV. By the forces that set off that motion, the phonons' mean energy is 21 meV, and so the Huang–Rhys factor is 10. That makes the band 0.15 eV wide at half its height in the cold, and 0.25 eV at 300 K. The two states' parabolas cross 0.16 eV up, which is the classical barrier to capture without light. Any error in HSE06's gap passes into these energies. This capture is at the level (+2/+1), 0.58 eV above the valence-band top and 0.51 eV below the conduction-band bottom. That isn't among the levels above, since the state at a charge of +1 misses being stable by 0.12 eV where it comes nearest. In that state, with one unpaired electron and 59% of the atoms' spin on two Ni and one S, it has 1 S at 1.97 Å. Stiff modes rule the phonons' mean energy, so the Huang–Rhys factor is a lower bound. In our tests in GaN, this method's emission peaks were 0.15 to 0.9 eV too low.", "With the Fermi level at the valence-band top, the formation energy is 3.21 eV at a charge of −1 and 4.47 eV at −2. By these runs those charges are never stable, and in a larger cell the defect may not keep them.", "The remaining notes are on the crystal's structure and ground state.", "At its size, the gap in r²SCAN is typically 20 to 40% too narrow, by our tests, and can be under half the real one."], "on_the_method": {"known_error": "This sort of defect wasn't checked systematically, but donors' levels deeper than 0.1 eV were 0.4 eV from measured ones on average, and anion vacancies' 0.6 eV; formation energies were 0.5 eV off for Schottky and Frenkel pairs, nearly all in halides, and a like calculation of neutral oxygen vacancies was 0.8 eV off."}}, "run_times": {"this_property": ["Our DFT code, HSE06 single point with band energies (26 atoms, 32 k-points, bands at 6 k-points): 5.5 min on 32 vCPUs (AMD EPYC).", "Our DFT code, HSE06 single point (26 atoms, 32 k-points): 3.2 min on 32 vCPUs (AMD EPYC).", "Our DFT code, r²SCAN single point with band energies (26 atoms, 40 k-points, bands at 4 k-points): 34 s on 4 vCPUs (AMD EPYC).", "Our DFT code, r²SCAN DFPT Γ-point phonons, permittivity and Born charges with their ground state (26 atoms, 60 k-points, 144-point k-mesh for the density and further k-points of its own for the field's response): 17 s on one H100 GPU.", "pydefect, finite-size charge corrections, 17 runs: 2 to 3 s each on 4 vCPUs (AMD EPYC), summing to 39 s.", "Its runs, timed or not, include those on the perfect crystal, and any on an element, but not those behind its hull of competing phases."]}}